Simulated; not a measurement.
{"formula": "Cs3PtH5", "space_group": "P4/mbm", "property": "dielectric response", "method": {"name": "r²SCAN perturbation theory, at 0 K", "program": "dft", "known_error": "In our tests against measurements, in r²SCAN, electronic permittivities under 5, in transition metals' compounds, were typically 10% off (4 crystals), and static ones under 20 were 4% off (85, mostly measured at room temperature)."}, "notes": ["The indices and the reflectance, at normal incidence, hold well below the gap and above the vibrations, and the polarisability is by Clausius and Mossotti's relation. A single permittivity is a mean over directions, and the single index and the reflectance follow from the mean electronic permittivity. The principal indices are listed lowest first, and the birefringence is their spread.", "Tensors have x along a and y in the plane of a and b, and a Born tensor is that of the atom at its site's listed position, with a row for each direction of the field. An element's sites are numbered in the structure's order.", "The listed frequencies are harmonic, at Γ and transverse, with each degenerate set given once. Stability away from Γ wasn't calculated.", "The values leave out spin–orbit coupling.", "The remaining notes are on the crystal's structure and ground state.", "The gap in r²SCAN is typically 20 to 30% too narrow, by our tests."], "structure": {"cell": {"a": 8.142, "c": 6.247}, "sites": [["Cs", "2a", 0, 0, 0], ["Cs", "4h", 0.1839, 0.6839, 0.5], ["Pt", "2d", 0, 0.5, 0], ["H", "2b", 0, 0, 0.5], ["H", "8k", 0.3975, 0.8975, 0.1844]], "relaxed_in": "r²SCAN", "starting_structure": "a calculated one from the Materials Project"}, "values": {"static_permittivity": 10.5, "electronic_permittivity": 3.22, "ionic_permittivity": 7.27, "refractive_index": 1.79, "principal_refractive_indices": [1.776, 1.776, 1.829], "birefringence": 0.054, "reflectance_below_the_gap": 0.081, "electronic_polarisability_Å3_per_formula_unit": 21.0, "static_permittivity_tensor": [[11.5, 0, 0], [0, 11.5, 0], [0, 0, 8.39]], "electronic_permittivity_tensor": [[3.15, 0, 0], [0, 3.15, 0], [0, 0, 3.35]], "born_charges_e": [{"site": "Cs1", "mean": 1.24, "tensor": [[1.3, -0.02, 0], [0.02, 1.3, 0], [0, 0, 1.12]]}, {"site": "Cs2", "mean": 1.19, "tensor": [[1.14, 0.07, 0], [0.07, 1.14, 0], [0, 0, 1.31]]}, {"site": "Pt", "mean": -0.85, "tensor": [[-1.16, -0.96, 0], [-0.96, -1.16, 0], [0, 0, -0.24]]}, {"site": "H1", "mean": -1.11, "tensor": [[-1.1, 0.06, 0], [-0.06, -1.1, 0], [0, 0, -1.12]]}, {"site": "H2", "mean": -0.42, "tensor": [[-0.33, -0.2, 0.42], [-0.2, -0.33, 0.42], [0.46, 0.46, -0.6]]}], "infrared_active_frequencies_cm-1": [26, 30, 46, 55, 57, 70, 76, 442, 609, 720, 798, 803, 805, 1647, 1664], "permittivity_that_each_adds": [2.81, 0.55, 0.69, 0.27, 0.34, 0.79, 0.61, 0.53, 0.47, 0.04, 0.01, 0.0, 0.0, 0.09, 0.07], "other_optical_frequencies_cm-1": [25, 32, 52, 57, 57, 65, 75, 77, 294, 302, 335, 350, 462, 774, 774, 774, 775, 803, 1654, 2072, 2078, 2079], "highest_polar_longitudinal_frequency_cm-1": 1712}, "ground_state": {"method": "r²SCAN", "program": "dft", "energy_above_hull_meV_per_atom": 3, "magnetic_order": "none"}, "notes_on_the_results": {"notes": ["Of the 7.27 that the ions add to the mean permittivity, 2.81 comes from the vibration at 26 cm⁻¹ (kinetic energy 87% Cs and 13% Pt), 0.79 from that at 70 cm⁻¹ (64% Cs and 36% Pt) and 0.69 from that at 46 cm⁻¹ (71% Pt and 28% Cs). The polar vibrations' mean frequency, weighted by what each adds and taken over inverse squares, is 36 cm⁻¹.", "The lowest optical vibration's kinetic energy is 98% Cs, and the highest one's 100% H.", "The structure's symmetry forbids piezoelectricity."]}, "run_times": {"this_property": ["r²SCAN DFPT Γ-point phonons, permittivity and Born charges with their ground state (18 atoms, 24 k-points, further k-points of its own for the field's response): 28 s on 16 vCPUs (AMD EPYC)."]}}